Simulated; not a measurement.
{"series": "Rh(cod)(Cp)* + O* → Rh(cyclo[CCH2CH2CHCHCH2CH2CH])(Cp)* + OH* (cod is 1,5-cyclooctadiene, C8H12) (Cp is cyclopentadienyl, C5H5), on the clean faces of conductors", "what_changes": "the face", "about": "These values are gathered from the members' own records, and the series may have further members that aren't given here. A pair of members is compared in the methods that have both. The methods disagree on it if two put it in opposite orders, each by more than any stated margin, and it's otherwise too close to tell if one is within that margin. Signs are counted likewise. A percentage is null where the mean size is within the margin. Agreement between methods doesn't show that they're right.", "quantities": [{"quantity": "the reaction's energy, in eV", "methods_and_checks": ["Plane-wave PAW DFT. rev-vdW-DF2 made the structures and vibrations, from starts that learned potentials proposed, and r²SCAN+rVV10, optB88-vdW and RPBE are single points on those structures. optB88-vdW is close kin to rev-vdW-DF2, so their agreement shows little, and RPBE has no dispersion, so it binds large fragments too weakly. A star marks what is adsorbed. Each fragment is alone in its cell on a clean face, where a film that grows is crowded and rough. Energies are electronic, with no zero-point energy unless they say so. Against 9 binding energies of H, O and small molecules on Ru, Rh and Ir, derived from measurements, the mean absolute error was 0.33 eV (29% of the mean size) in rev-vdW-DF2, 0.49 (43%) in r²SCAN+rVV10, 0.33 (29%) in optB88-vdW and 0.29 (25%) in RPBE. In rev-vdW-DF2, all of them were too strong. RPBE's error is mostly that of NH₃ and two alkanes, which it binds too weakly or not at all. In rev-vdW-DF2, 7 differences between them of over 0.2 eV (0.61 on average) were 25% off, and 100% had the right sign. So rev-vdW-DF2 missed our pass mark (0.2 eV and 25%, with differences under 50% off and 85% right in sign). Trends between faces are barely tested. No measured case had a halogen, a precursor or a large ligand, or was on Mo or a compound. In all 26 whole reactions that were checked against tabulated enthalpies (of metal halides, carbonyls and RuO₄), all four methods put the way from the gaseous precursor to the film too far uphill, by a mean 1.6 to 1.9 eV a molecule (47% to 57% of the mean size). Their spread doesn't show this error, and how it's shared among the steps is unknown."], "members": [{"member": "Rh(100)", "note": "Rh(cod)(Cp)* is taken as it lands from the gas, with no full bond from its Rh to the slab. A form with one may be much lower, and may be the one in which it lands on another face. Rh(cyclo[CCH2CH2CHCHCH2CH2CH])(Cp)* has a ring that lies on the slab, and holds its Rh by only one carbon, so it's well on the way to splitting.", "rev-vdW-DF2": -2.08, "r²SCAN+rVV10": -2.38, "optB88-vdW": -2.0, "RPBE": -0.85}, {"member": "Rh(211)", "note": "Rh(cod)(Cp)* has a ring that lies on the slab, and holds its Rh by only one carbon, so it's well on the way to splitting. Rh(cyclo[CCH2CH2CHCHCH2CH2CH])(Cp)* has a ring that lies on the slab, and holds its Rh by only one carbon, so it's well on the way to splitting.", "rev-vdW-DF2": -1.67, "r²SCAN+rVV10": -1.82, "optB88-vdW": -1.65, "RPBE": -1.94}], "agreement": {"margin": 0.05, "all methods but RPBE": {"on_each_member's_sign": {"agree": 2, "disagree": 0}, "on_each_pair's_order": {"agree": 1, "disagree": 0}}, "all methods": {"on_each_member's_sign": {"agree": 2, "disagree": 0}, "on_each_pair's_order": {"agree": 0, "disagree": 1}}, "r²SCAN+rVV10 against rev-vdW-DF2": {"on_each_member's_sign": {"agree": 2, "disagree": 0}, "on_each_pair's_order": {"agree": 1, "disagree": 0}, "mean_difference": -0.225, "mean_absolute_difference_as_percent_of_the_mean_size": 12.0, "mean_absolute_difference_in_changes_between_members_as_percent_of_their_mean_size": 36.6}, "optB88-vdW against rev-vdW-DF2": {"on_each_member's_sign": {"agree": 2, "disagree": 0}, "on_each_pair's_order": {"agree": 1, "disagree": 0}, "mean_difference": 0.05, "mean_absolute_difference_as_percent_of_the_mean_size": 2.7, "mean_absolute_difference_in_changes_between_members_as_percent_of_their_mean_size": 14.6}, "RPBE against rev-vdW-DF2": {"on_each_member's_sign": {"agree": 2, "disagree": 0}, "on_each_pair's_order": {"agree": 0, "disagree": 1}, "mean_difference": 0.48, "mean_absolute_difference_as_percent_of_the_mean_size": 40.0, "mean_absolute_difference_in_changes_between_members_as_percent_of_their_mean_size": 365.9}}}, {"quantity": "the barrier, as the rise from the reactants to the highest of them, the top and the products, in eV", "methods_and_checks": ["Plane-wave PAW DFT. rev-vdW-DF2 made the structures and vibrations, from starts that learned potentials proposed, and r²SCAN+rVV10, optB88-vdW and RPBE are single points on those structures. optB88-vdW is close kin to rev-vdW-DF2, so their agreement shows little, and RPBE has no dispersion, so it binds large fragments too weakly. A star marks what is adsorbed. Each fragment is alone in its cell on a clean face, where a film that grows is crowded and rough. Energies are electronic, with no zero-point energy unless they say so. Against 15 barriers of small molecules on Ru, Rh, Ir and NiAl, derived from measurements (three are those of functionals that match molecular beams, one of them RPBE), the mean absolute error was 0.41 eV (46% of the mean size) in rev-vdW-DF2, 0.50 (55%) in r²SCAN+rVV10, 0.35 (39%) in optB88-vdW and 0.16 (18%) in RPBE. On average rev-vdW-DF2 put the 7 from the gas 0.56 eV (77%) too low, the 5 splittings on the surface 0.29 eV (31%) too low and the 3 recombinations 0.28 eV (22%) too high. In rev-vdW-DF2, 29 differences between them of over 0.2 eV (0.87 on average) were 58% off, and 86% had the right sign. So rev-vdW-DF2 missed our pass mark (0.2 eV and 25%, with differences under 50% off and 85% right in sign). RPBE met it. Trends between faces are barely tested. No measured case had a halogen, a precursor or a large ligand, or was on Mo or a silicide. In all 26 whole reactions that were checked against tabulated enthalpies (of metal halides, carbonyls and RuO₄), all four methods put the way from the gaseous precursor to the film too far uphill, by a mean 1.6 to 1.9 eV a molecule (47% to 57% of the mean size). Their spread doesn't show this error, and how it's shared among the steps is unknown."], "members": [{"member": "Rh(100)", "note": "Rh(cod)(Cp)* is taken as it lands from the gas, with no full bond from its Rh to the slab. A form with one may be much lower, and may be the one in which it lands on another face. Rh(cyclo[CCH2CH2CHCHCH2CH2CH])(Cp)* has a ring that lies on the slab, and holds its Rh by only one carbon, so it's well on the way to splitting.", "r²SCAN+rVV10": 1.62, "optB88-vdW": 1.38, "RPBE": 1.68}, {"member": "Rh(211)", "note": "Rh(cod)(Cp)* has a ring that lies on the slab, and holds its Rh by only one carbon, so it's well on the way to splitting. Rh(cyclo[CCH2CH2CHCHCH2CH2CH])(Cp)* has a ring that lies on the slab, and holds its Rh by only one carbon, so it's well on the way to splitting.", "rev-vdW-DF2": 0.64, "r²SCAN+rVV10": 0.66, "optB88-vdW": 0.73, "RPBE": 0.9}]}]}